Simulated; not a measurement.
{"formula": "Mg2CrSbO6", "space_group": "P2_1/m", "property": "orbital make-up of the electronic states", "method": {"name": "r²SCAN+U (U = 1 eV on Cr), with Löwdin's projections of the states", "program": "our DFT code", "known_error": "In our tests on eleven compounds of Cr to Ni, VASP's U, which acts on other orbitals than our DFT code's, gave the d states 1 to 9 points more of the valence edge, in one made the lowest empty state another band's, and moved the d states' centre up by up to 0.4 eV and the anion's p down by up to 0.6 in the five where those were compared, while another choice of orbitals often changes a share by 10 to 60% of itself."}, "notes": ["Our DFT code projects the states on free atoms' orbitals, made orthogonal by Löwdin's method, and our own script averages over energy, so counts and shares are approximate.", "A shell's centre is the mean energy of the middle 80% of its filled states, over all its element's atoms, and its marks are the means around their 10% and 90% points. Its count includes its share of the bonds, so a formally empty shell has one too.", "What a shell has below the lowest energy that is counted, as in the 2s bands of N, O and F, is left out, so its count can be short.", "Energies are from the valence-band top, and states are counted down to −12 eV, or −17 for Sb 5s. A shell may have gaps between its marks, so its centre is a mean and needn't be a level. Weight in a distant band can pull a mark far out, and the centre too.", "The U lowers the filled states of the shell that it acts on and raises the empty ones, so these figures depend on its size.", "The shares of the highest filled and the lowest empty state are means over any states that are degenerate with them. Those within 0.3 eV can differ, since a flatter band nearby can outweigh that state.", "The rest of the states lies in shells that aren't named, such as most elements' outer s, or in no orbital, as between the atoms. Most metals' empty p shells aren't projected on, so their neighbours' counts and shares take in part of that weight.", "These states are calculated without spin–orbit coupling, which would split Sb 5p.", "The remaining notes are on the crystal's structure and ground state.", "In our tests on oxides, the gap in r²SCAN with a U missed measured ones by 0.5 eV on average, and was about as often too wide as too narrow.", "r²SCAN+U can choose the wrong magnetic order, or give one to a crystal that really has none."], "caution": "The crystal's structure or ground state is in some doubt; see the notes after the results.", "structure": {"cell": {"a": 5.098, "b": 7.53, "c": 5.301, "beta": 90.35}, "sites": [["Mg", "2e", 0.0186, 0.25, 0.5722], ["Mg", "2e", 0.5006, 0.25, 0.0398], ["Cr", "2a", 0, 0, 0], ["Sb", "2d", 0.5, 0, 0.5], ["O", "2e", 0.6373, 0.25, 0.4308], ["O", "2e", 0.8746, 0.25, 0.9313], ["O", "4f", 0.1829, 0.0696, 0.3184], ["O", "4f", 0.3226, 0.0695, 0.8105]], "relaxed_in": "r²SCAN+U (U = 1 eV on Cr)", "starting_structure": "a calculated one from the Alexandria database"}, "values": {"filled_shells": {"Cr 3d": {"electrons_per_atom": 4.1, "centre_eV": -2.27, "lower_mark_eV": -5.4, "upper_mark_eV": -0.3}, "Sb 5s": {"electrons_per_atom": 0.7, "centre_eV": -9.36, "lower_mark_eV": -9.9, "upper_mark_eV": -7.1}, "Sb 5p": {"electrons_per_atom": 1.1, "centre_eV": -6.12, "lower_mark_eV": -7.3, "upper_mark_eV": -4.1}, "O 2p": {"electrons_per_atom": 5.2, "centre_eV": -3.56, "lower_mark_eV": -6.4, "upper_mark_eV": -1.6}}, "shares_within_0.3_eV_of_the_valence_band_top_percent": {"Cr 3d": 54, "O 2p": 41, "the rest": 5}, "shares_within_0.3_eV_of_the_conduction_band_bottom_percent": {"Cr 3d": 40, "O 2p": 22, "Sb 5s": 18, "Sb 5p": 1, "the rest": 19}, "shares_of_the_highest_filled_state_percent": {"Cr 3d": 55, "O 2p": 40, "the rest": 5}, "shares_of_the_lowest_empty_state_percent": {"Cr 3d": 25, "O 2p": 21, "Sb 5s": 20, "the rest": 34}, "other_spins_edge_below_the_valence_band_top_eV": 1.21, "other_spins_edge_above_the_conduction_band_bottom_eV": 0.04, "top_and_bottom_have_opposite_spins": false}, "ground_state": {"method": "r²SCAN+U", "program": "our DFT code", "energy_above_hull_meV_per_atom": 92, "magnetic_order": "ferromagnetic", "kind_of_order_is_decided_in_this_method": false}, "notes_on_the_results": {"notes": ["The remaining notes are on the crystal's structure and ground state.", "The magnetic order is undecided, since the lowest states are too close to rank with confidence."]}, "run_times": {"this_property": ["Our DFT code, r²SCAN+U single point with density of states (20 atoms, 100 k-points, 968-point k-mesh for the density of states, spin-polarised): 75 s on 16 vCPUs (AMD EPYC)."]}}